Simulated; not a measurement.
{"step": "SiH2I2* → SiHI2* + H*", "covered_by": "Br*, 12 in the cell, or 7.9 a nm²", "face": "TaSi₂(10-12)", "about": "Part of a network of reactions for the thermal atomic layer deposition of TaSi2 on itself. The slab was cut from the crystal at rev-vdW-DF2's lattice (a = 4.800, c = 6.586 Å), and is 7.6 Å thick, with its lowest 52% of atoms held and Si outermost. In rev-vdW-DF2 it had the lowest surface energy of 24 endings of 6 low-index faces that aren't polar, each in its smallest cell, at chemical potentials midway between those of the film's equilibria with its two neighbouring solids. In rev-vdW-DF2's tests of this slab with Cl, CO and an adatom, a finer k-mesh than the energies' moved an energy of adsorption by up to 0.009 eV (0.6%), a wider cell (where the site was the same) by 0.01 eV (0.7%), and more held layers by 0.06 eV (3.8%), where the percentages are of those energies' mean size.", "method": "Plane-wave PAW DFT in our DFT code. rev-vdW-DF2 made the structures and vibrations, from starts that learned potentials proposed, and r²SCAN+rVV10, optB88-vdW and RPBE are single points on those structures. optB88-vdW is close kin to rev-vdW-DF2, so their agreement shows little. RPBE has no dispersion, so it binds large fragments too weakly, to the slab and to each other. A star marks what is adsorbed. Energies are electronic, with no zero-point energy unless they say so. PET-MAD ran with D3 dispersion. The slab is Ta27Si60, with its lowest 45 atoms held, in a cell of 1.53 nm² by 27.5 Å, with a dipole correction. Its k-mesh is 2×2 shifted for structures and 3×3 shifted for energies, which are extrapolated from a Gaussian smearing of 0.2 eV. Each energy had a search for lower electronic states. rev-vdW-DF2's also tested for a magnet, and the other methods have spin only where it found one. In a bond or a structure the slab's atoms are marked (s) and the layer's (l), and z is from the slab's highest atom under the layer alone. Atoms count as bonded within 1.22 times the sum of their covalent radii plus 0.1 Å, and hollows of different stacking aren't told apart. Wavenumbers are with the slab held still, so by the reduced mass the stretch of a bond to one of its atoms is too low, by up to about half where that atom is much the lighter. The layer is held still too, so the stretch of a heavy atom's bond to one of its light atoms can be several times too low. The layer's copies are spectators, and whatever the equation names is added to them. Every structure has that same count, which stay whole on the slab but are arranged anew, and its energy is taken against the layer alone, as its own search arranged it, which needn't be the lowest way. What is added can squeeze the spectators into the rest of a small cell, which can cost more than on a wide face at this coverage. Only a metal atom that is added, bare or in a complex, may bond to spectators, and not if one of its ligands is their like. Any other bond to one counts as another species, and so as another step. Whether such a layer would form, or last at a process's temperature, isn't tested here. Each reactant and product is at its lowest found, in a cell of its own with the whole layer. But SiH2I2* was sought by landing the free molecule, so a lower form may lie behind a barrier. A path may pass through such a form, and the values still count from the given one.", "the_layer_alone_in_rev-vdW-DF2": {"copies_by_their_bonds": {"Br to 1 Si and 1 Ta": 6, "Br to 1 Si": 5, "Br to 1 Ta": 1}, "it_rebuilds_the_face": "It moves atoms of the slab by up to about 1.4 Å."}, "search": "The learned potential PET-MAD began 18 scans and 40 guesses with the bonds half made, tried tops in 112 further arrangements of the spectators, and refined the lowest. DFT tried 2 of its lowest paths, and a lower one may exist. Moves between sites, of the spectators too, are taken to be faster than the step.", "known_errors": ["Against 15 barriers of small molecules on Ru, Rh, Ir and NiAl, derived from measurements (three are those of functionals that match molecular beams, one of them RPBE), the mean absolute error was 0.41 eV (46% of the mean size) in rev-vdW-DF2, 0.50 (55%) in r²SCAN+rVV10, 0.35 (39%) in optB88-vdW and 0.16 (18%) in RPBE. On average rev-vdW-DF2 put the 7 from the gas 0.56 eV (77%) too low, the 5 splittings on the surface 0.29 eV (31%) too low and the 3 recombinations 0.28 eV (22%) too high. In rev-vdW-DF2, 29 differences between them of over 0.2 eV (0.87 on average) were 58% off, and 86% had the right sign. So rev-vdW-DF2 missed our pass mark (0.2 eV and 25%, with differences under 50% off and 85% right in sign). RPBE met it. Trends between faces are barely tested. No measured case had a halogen, a precursor or a large ligand, or was on Mo or a silicide.", "That check is of clean faces. Among spectators only two values were checked, water's binding among O on Ru and CO's barrier to burning among O on Rh (with 0.44 of a layer, against the measured 0.5), and the mean absolute error was 0.18 eV (20% of the mean size) in rev-vdW-DF2, 0.33 (37%) in r²SCAN+rVV10, 0.18 (21%) in optB88-vdW and 0.27 (30%) in RPBE. These are too few for a pass.", "A lower arrangement may exist. A fragment that is no step's reactant has seldom had such a start.", "Of 161 random states and tops on covered faces, a search twice as long from another seed found one lower by over 0.1 eV for 29 (18%), by 1.12 eV at most, and only a higher one for 25. It found one for 1 of the 2 that had none.", "In 14 random cases with no spin in the narrower cells, VASP's r²SCAN+rVV10 gave the saddles' heights over their two ends within 0.008 eV of this program's on average (1.0% of their mean size), and 0.04 eV at worst."], "outcome": "On the lowest proposed path DFT found no saddle, and its start relaxed straight to the products. The top is no stationary point: DFT relaxed it with its reacting coordinates held where PET-MAD's path was highest, and with springs on any other bond within the adsorbate that was about to part.", "top_above_the_reactants_eV": {"covered": {"rev-vdW-DF2": 2.07, "r²SCAN+rVV10": 2.35, "optB88-vdW": 2.37, "RPBE": 3.43, "range": "1.36 eV, 53% of their mean size (0.30 eV without RPBE)"}, "clean": {"rev-vdW-DF2": 0.02, "r²SCAN+rVV10": 0.01, "optB88-vdW": 0.16, "RPBE": -0.13}}, "top_above_the_free_molecule_eV": {"covered": {"rev-vdW-DF2": 1.63, "r²SCAN+rVV10": 1.89, "optB88-vdW": 1.79, "RPBE": 3.67, "range": "2.04 eV, 91% of their mean size (0.26 eV without RPBE)", "signs": "agree"}, "clean": {"rev-vdW-DF2": -1.14, "r²SCAN+rVV10": -1.14, "optB88-vdW": -0.99, "RPBE": -0.07}}, "top_above_the_products_eV": {"covered": {"rev-vdW-DF2": 1.57, "r²SCAN+rVV10": 1.83, "optB88-vdW": 1.72, "RPBE": 1.78, "range": "0.26 eV, 15% of their mean size (0.26 eV without RPBE)"}, "clean": {"rev-vdW-DF2": 0.48, "r²SCAN+rVV10": 0.52, "optB88-vdW": 0.56, "RPBE": 0.39}}, "reaction_energy_eV": {"covered": {"rev-vdW-DF2": 0.5, "r²SCAN+rVV10": 0.51, "optB88-vdW": 0.65, "RPBE": 1.65, "range": "1.15 eV, 139% of their mean size (0.15 eV without RPBE)", "signs": "agree"}, "clean": {"rev-vdW-DF2": -0.46, "r²SCAN+rVV10": -0.51, "optB88-vdW": -0.41, "RPBE": -0.52}}, "rates": {"about": "By transition-state theory, at kT/h over the highest in free energy of the top and the two sides, with no tunnelling, diffusion or count of equivalent paths. Where two fragments meet, a constant is per site, and is to be multiplied by both coverages. The adsorbate's atoms vibrate harmonically on a rigid slab, with imaginary modes and those under 50 cm⁻¹ raised to that, which understates the entropy of what is loosely bound. They leave out the layer's own vibrations and the entropy of its arrangements.", "°C": [200, 300, 400], "forward": {"rev-vdW-DF2_zero_point_change_to_the_top_eV": -0.1, "rev-vdW-DF2_prefactor_over_the_top_at_300_°C_per_s": "9.9e+11", "log10_rate_constant_per_s": {"rev-vdW-DF2": [-9.0, -5.3, -2.7], "r²SCAN+rVV10": [-12.0, -7.8, -4.8], "optB88-vdW": [-12.3, -8.0, -5.0], "RPBE": [-23.6, -17.3, -12.9], "range": [14.6, 12.0, 10.2], "range_without_RPBE": [3.3, 2.7, 2.3]}}, "backward": {"rev-vdW-DF2_zero_point_change_to_the_top_eV": -0.08, "rev-vdW-DF2_prefactor_over_the_top_at_300_°C_per_s": "5.7e+12", "log10_rate_constant_per_s": {"rev-vdW-DF2": [-3.2, -0.4, 1.6], "r²SCAN+rVV10": [-6.0, -2.7, -0.3], "optB88-vdW": [-4.7, -1.6, 0.6], "RPBE": [-5.4, -2.2, 0.1], "range": [2.8, 2.3, 1.9], "range_without_RPBE": [2.8, 2.3, 1.9]}}, "from_the_gas": {"about": "Of an ideal gas that is trapped at every collision, and then either leaves or takes this step, on 15 sites a nm². It assumes a free way to where the path begins, which may be a ready hole in the layer, so the real chance may be orders of magnitude lower.", "collisions_per_site_and_s_at_10_Pa": [4800.0, 4400.0, 4000.0], "log10_chance_per_collision_if_the_way_in_is_free": {"rev-vdW-DF2": [-21.8, -18.7, -16.5], "r²SCAN+rVV10": [-24.6, -21.0, -18.4], "optB88-vdW": [-23.5, -20.1, -17.7], "RPBE": [-43.5, -36.6, -31.7], "range": [21.7, 17.9, 15.2], "range_without_RPBE": [2.8, 2.3, 1.9]}}}, "in_rev-vdW-DF2": {"apart": {"SiH2I2*": "it lies clear of the slab", "H*": "H to 1 Si and 1 Ta", "SiHI2*": "Si to 1 Si"}, "along_the_path": {"top": {"eV_against_the_top_on_the_structures_mesh": 0.0, "parting_Si2–H3_Å": 1.66, "bonded": "Si to 1 Si and 2 Ta; H to 1 Ta (×2); I to 1 Si"}, "after": {"eV_against_the_top_on_the_structures_mesh": -0.53, "parting_Si2–H3_Å": 2.6, "bonded": "Si to 1 Si and 2 Ta; H to 1 Si and 1 Ta; H to 1 Ta; I to 1 Si"}}, "at_the_top": {"bonds_to_the_slab_Å": {"Si2–Si(s)": [2.54], "Si2–Ta(s)": [2.59, 2.76], "H3–Ta(s)": [1.89], "H4–Ta(s)": [1.83], "I5–Si(s)": [2.96]}, "own_bonds_Å": {"I1–Si2": 2.54, "Si2–H3": 1.66, "Si2–I5": 2.55}, "bader_charge_e": -0.53, "bader_charges_e": {"I1": -0.35, "Si2": 1.03, "H3": -0.57, "H4": -0.35, "I5": -0.29}, "work_function_eV": {"the_layer_alone": 5.26, "with_it": 5.14}, "wavenumbers_cm-1": "380i 39 59 62 76 80 116 190 300 352 477 514 1280 1440 1648", "to_the_nearest_spectators_Å": ["H4–Br(l) 2.68", "I5–Br(l) 3.33", "I1–Br(l) 3.39"], "structure_Å": "I1 0.00 0.00 2.88; Si2 -1.59 -0.31 0.93; H3 -0.93 -1.83 0.85; H4 -2.00 1.61 0.30; I5 -3.72 -0.32 2.34; Ta(s) -1.97 0.84 -1.36; Ta(s) -0.63 -2.03 -1.01; Si(s) 0.45 0.26 -0.47; Si(s) -4.36 -0.25 -0.56; Br(l) -1.66 3.77 1.86; Br(l) -6.96 0.45 2.12; Br(l) 1.08 2.55 0.93"}}, "notes": ["SiH2I2* is bound differently on the clean face (I to 1 Si and 1 Ta; Si to 1 Si; I to 1 Ta), so the two faces' values are of unlike states.", "The clean face's top is no saddle.", "Where a top lies below the reactants or the products, the barrier is only the rise to the higher of those.", "In RPBE the reactant lies above the free molecule at this structure, so barriers and rates from that state mean little there."], "doubts": ["Some of these results are doubtful; see the notes after them."], "notes_on_the_results": {"doubts": ["SiH2I2*, with the layer, moves an atom of the slab by about 1.35 Å, so it doesn't simply lie on the face as that was cut.", "In rev-vdW-DF2 2 of 5 starts of SiH2I2* didn't stay as they were. The lowest of those became SiHI2* + H*, 1.49 eV above the given state, which may be short-lived.", "On PET-MAD 31 of 112 starts of SiH2I2* broke up, so it may split where it reaches the slab, as most of those starts put it in a ready hole in the layer. Its state is only the lowest that stayed whole.", "In rev-vdW-DF2 3 of 5 starts of SiH2I2* on the clean face didn't stay as they were. The lowest of those became SiHI* + H* + I*, 0.74 eV below the given state, which may be short-lived.", "On PET-MAD 26 of 112 starts of SiH2I2* on the clean face broke up, so it may split as it lands. Its state is only the lowest that stayed whole.", "H*, with the layer, moves an atom of the slab by about 1.39 Å, so it doesn't simply lie on the face as that was cut.", "SiHI2*, with the layer, moves an atom of the slab by about 1.69 Å, so it doesn't simply lie on the face as that was cut.", "In rev-vdW-DF2 2 of 5 starts of SiHI2* on the clean face didn't stay as they were. The lowest of those became SiHI* + I*, 0.58 eV below the given state, which may be short-lived.", "The top, with the layer, moves an atom of the slab by about 1.49 Å, so it doesn't simply lie on the face as that was cut."]}, "run_times": ["a search for a fragment's layers with the learned potential PET-MAD (109 atoms): 3,110 s on 16 vCPUs (AMD EPYC).", "anneals by molecular dynamics, and relaxations with a learned potential, and not DFT (99 atoms): 97 s on one shared H100.", "relaxations with a learned potential, and not DFT (99 atoms): 2 s on one shared H100.", "rev-vdW-DF2 relaxation of a slab in our DFT code, 5 runs (99 atoms): 123 to 281 s each on 16 vCPUs (AMD EPYC, Intel Xeon).", "rev-vdW-DF2 single point on a slab in our DFT code, with a search for lower electronic states, 4 runs (99 to 104 atoms): 35 to 825 s each on 16 vCPUs (AMD EPYC, Intel Xeon).", "a search for a fragment's poses with the learned potential PET-MAD (92 atoms): 1,098 s on 16 vCPUs (AMD EPYC).", "a search for a step's saddles with the learned potential PET-MAD, 2 runs (92 to 104 atoms): 696 to 2,426 s each on 16 vCPUs (AMD EPYC, Intel Xeon).", "a search for a fragment's poses among spectators with the learned potential PET-MAD (104 atoms): 1,473 s on 16 vCPUs (AMD EPYC).", "rev-vdW-DF2 search for a saddle and its ends in our DFT code, with the learned potential PET-MAD choosing the steps (104 atoms): 1,783 s on 16 vCPUs (AMD EPYC).", "r²SCAN+rVV10 single point on a slab in our DFT code, with a search for lower electronic states, 2 runs (99 to 104 atoms): 479 to 790 s each on 16 vCPUs (Intel Xeon).", "optB88-vdW single point on a slab in our DFT code, with a search for lower electronic states, 2 runs (99 to 104 atoms): 117 to 145 s each on 16 vCPUs (Intel Xeon).", "RPBE single point on a slab in our DFT code, with a search for lower electronic states, 2 runs (99 to 104 atoms): 66 to 119 s each on 16 vCPUs (AMD EPYC, Intel Xeon).", "rev-vdW-DF2 force constants of an adsorbate by finite differences in our DFT code (104 atoms): 1,413 s on 16 vCPUs (Intel Xeon)."]}